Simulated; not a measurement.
{"formula": "CoNb4S8", "space_group": "P6_3/mmc", "property": "surface energy and work function", "of": {"face": "(0 0 0 1)", "terminations": ["Co, with 4 S at 1.44 Å beneath it as cut", "4 S, with 4 Nb at 1.56 Å beneath it as cut"]}, "method": {"name": "r²SCAN on a slab", "program": "dft", "known_error": "In our r²SCAN tests on four faces of Fe and Ni, work functions were 0.25 to 1.0 eV too low, and Fe's mean surface energy matched measurement; other magnets' are untested."}, "notes": ["The slab was started in the crystal's magnetic order, and no other was tried at the face.", "The surface stress is rough: in our test on one face of a metal, it went from 0.8 to 1.9 N/m with the mesh and the thickness.", "The moments are sizes, for each element's outermost atoms, however deep those lie. Each is within a sphere whose radius is about 0.4 of its atom's shortest bond, so a change in that bond at the face changes the value by that alone.", "The cut breaks 7.7 Co–S (2.41 Å) and 2.6 Co–Nb (2.99 Å) bonds per nm², for the two new faces together.", "The slab's two sides differ, so its energy and stress are their means, and any pair of numbers is in the order of the terminations.", "The slab is bare and stoichiometric. A learned potential (PET-OMat) chose its cut and starting positions, from which r²SCAN relaxed it, with its middle held. A reconstruction may have been missed, and no other thickness was tried.", "The remaining notes are on the crystal's structure and ground state.", "Without a U, r²SCAN can turn an insulating sulfide or selenide with moments into a metal, as r²SCAN did GaV₄S₈ in our tests, though most such metals had no gap in HSE06 either.", "r²SCAN can give a metal moments that are too large, or that the real one lacks, and can choose the wrong order."], "values": {"mean_surface_energy_J_per_m2": 0.49, "work_function_eV": [4.0, 6.17], "mean_tensile_surface_stress_averaged_over_directions_N_per_m": -0.2, "outer_atoms_move_out_from_slab_middle_A": [{"Co": -0.33}, {"S": -0.01}], "moment_within_spheres_of_topmost_atoms_μB": [{"Co": 1.89}, {"Co": 2.01}], "their_moment_within_spheres_in_the_crystal_μB": [{"Co": 2.04}, {"Co": 2.04}]}, "structure": {"cell": {"a": 6.693, "c": 11.975}, "sites": [["Co", "2a", 0, 0, 0], ["Nb", "2b", 0, 0, 0.25], ["Nb", "6h", 0.4929, 0.9858, 0.25], ["S", "4f", "1/3", "2/3", 0.1166], ["S", "12k", 0.1667, 0.3334, 0.621]], "relaxed_in": "r²SCAN", "starting_structure": "a calculated one from the Materials Project", "slab": {"atoms": 26, "thickness_A": 12.0, "surface_cell": {"a": 6.69, "b": 6.69, "gamma": 120.0}}}, "ground_state": {"method": "r²SCAN", "program": "dft", "energy_above_hull_meV_per_atom": 0, "magnetic_order": "antiferromagnetic"}, "notes_on_the_results": {"notes": ["Another cut of this face gives 0.46 J/m²."]}, "run_times": {"this_property": ["The learned potential PET-OMat, first guess at the structure, which DFT may not use (26 atoms): 10 s on 4 vCPUs (AMD EPYC).", "The learned potential PET-OMat, screening and relaxations of candidate slabs, 4 runs: from 77 s (at most 96 atoms, 1 face) to 8.2 min (at most 155 atoms, 9 faces) on 16 vCPUs (AMD EPYC), summing to 12 min.", "r²SCAN relaxation in a fixed cell, 5 runs (spin-polarised, cell with vacuum): from 45 s (26 atoms, 36 k-points, 4 steps) to 12 min (52 atoms, 18 k-points, 13 steps) on 16 vCPUs (AMD EPYC), summing to 28 min.", "r²SCAN single point, 9 runs (spin-polarised): from 41 s (26 atoms, 81 k-points, cell with vacuum) to 8.3 min (52 atoms, 36 k-points, cell with vacuum) on 16 vCPUs (AMD EPYC), summing to 30 min.", "Together these used 19 vCPU-hours.", "These runs were for 5 cuts of its faces together."]}}